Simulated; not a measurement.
{"formula": "Sr2Sb3", "space_group": "P2_1/c", "property": "Mössbauer parameters", "of": {"nucleus": "121Sb"}, "method": {"name": "r²SCAN+rVV10", "program": "dft", "known_error": "In our tests its isomer shifts missed 16 measured ones by 0.5 mm/s on average, and its quadrupole couplings missed 83 measured ones of various elements, three of them Sb's, by 10% in the median."}, "notes": ["The parameters are for atoms at rest. Velocities are for the γ ray of 37.13 keV. The coupling is eQVzz, for the ground level's tabulated quadrupole moment Q of −543 mb (Stone, IAEA, INDC(NDS)-0833, 2021). A site's number counts its element's sites in the structure's order.", "The isomer shift is against InSb, from the density at the nucleus by a straight line that is fitted to the measured shifts of 16 sites. In our tests that line put InSb itself at +0.47 mm/s, and not at zero. How well it ranks similar crystals hasn't been tested.", "Spin–orbit coupling is left out, which can move the gradients at and beside Sb. In our tests it moved some heavy elements' by next to nothing, and Bi's in Bi₂Se₃ by over half."], "caution": "The crystal's structure or ground state is in some doubt; see the notes after the results.", "values": {"sites": {"Sb1": {"isomer_shift_mm_per_s": -0.85, "quadrupole_coupling_mm_per_s": 19.64, "Vzz_1e21_V_per_m2": -44.8, "asymmetry": 0.15, "Vzz_axis": "at 89° to its shortest bond (to Sb)"}, "Sb2": {"isomer_shift_mm_per_s": -0.97, "quadrupole_coupling_mm_per_s": 18.28, "Vzz_1e21_V_per_m2": -41.7, "asymmetry": 0.58, "Vzz_axis": "at 88° to its shortest bond (to Sb)"}, "Sb3": {"isomer_shift_mm_per_s": -0.07, "quadrupole_coupling_mm_per_s": -18.15, "Vzz_1e21_V_per_m2": 41.4, "asymmetry": 0.27, "Vzz_axis": "towards a neighbouring Sb"}, "Sb4": {"isomer_shift_mm_per_s": -0.17, "quadrupole_coupling_mm_per_s": -17.54, "Vzz_1e21_V_per_m2": 40.0, "asymmetry": 0.37, "Vzz_axis": "towards a neighbouring Sb"}, "Sb5": {"isomer_shift_mm_per_s": -1.3, "quadrupole_coupling_mm_per_s": 18.99, "Vzz_1e21_V_per_m2": -43.3, "asymmetry": 0.55, "Vzz_axis": "at 87° to its shortest bond (to Sb)"}, "Sb6": {"isomer_shift_mm_per_s": -0.62, "quadrupole_coupling_mm_per_s": 18.28, "Vzz_1e21_V_per_m2": -41.7, "asymmetry": 0.26, "Vzz_axis": "at 89° to its shortest bond (to Sb)"}}, "mean_isomer_shift_mm_per_s": -0.66}, "structure": {"cell": {"a": 6.687, "b": 12.99, "c": 15.247, "beta": 90.2}, "sites": [["Sr", "4e", 0.0084, 0.2223, 0.2434], ["Sr", "4e", 0.2466, 0.1266, 0.9949], ["Sr", "4e", 0.2535, 0.6239, 0.0047], ["Sr", "4e", 0.4894, 0.529, 0.2465], ["Sb", "4e", 0.0289, 0.0296, 0.6635], ["Sb", "4e", 0.0902, 0.546, 0.6548], ["Sb", "4e", 0.2346, 0.116, 0.423], ["Sb", "4e", 0.2642, 0.6326, 0.4274], ["Sb", "4e", 0.4194, 0.7041, 0.659], ["Sb", "4e", 0.4671, 0.2219, 0.6586]], "relaxed_in": "r²SCAN+rVV10", "starting_structure": "a calculated one from the Materials Project"}, "ground_state": {"method": "r²SCAN+rVV10", "program": "dft", "energy_above_hull_meV_per_atom": 0, "magnetic_order": "none"}, "notes_on_the_results": {"notes": ["By Löwdin's projections, Sb1's valence shell holds 1.59 s and 3.44 p electrons, of which the p orbital along the axis of Vzz holds 1.47 electrons, and the two across it 0.99 each on average; Sb5's valence shell holds 1.61 s and 3.43 p electrons, of which the p orbital along the axis of Vzz holds 1.46 electrons, and the two across it 0.99 each on average; Sb6's valence shell holds 1.58 s and 3.50 p electrons, of which the p orbital along the axis of Vzz holds 1.47 electrons, and the two across it 1.01 each on average. These counts move charge from anions to cations, so they compare only between sites with like neighbours, and to about 0.03 electron. In our tests such counts followed large changes of a gradient, but not always those of about 10%. In a few test crystals an s electron was worth about −19 mm/s of shift, and a p electron +1.", "The remaining notes are on the crystal's structure and ground state.", "An estimate puts this formula's other structure higher. It rests on a stored DFT result in the DFT code's r²SCAN, shifted by a fit to the scale of the DFT code's r²SCAN+rVV10. Only the shift depends on a structure that a learned potential relaxed.", "In r²SCAN+rVV10, a gap as narrow as this crystal's is often half the real one, or less."]}, "run_times": {"this_property": ["r²SCAN+rVV10 single point with electric field gradients (40 atoms, 36 k-points): 54 s on 16 vCPUs (AMD EPYC).", "r²SCAN+rVV10 single point (40 atoms, 36 k-points): 80 s on 16 vCPUs (AMD EPYC).", "Together these used 36 vCPU-minutes."]}}